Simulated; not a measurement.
{"property": "core-level binding energies and their shifts (XPS)", "surface": "hydroxylated monoclinic HfO₂(-111), with 2.3 terminal OH and 2.3 bridging OH per nm²", "species": "CHF3 (trifluoromethane), adsorbed whole. 1 of its F is bonded to 1 Hf of the surface.", "structure_from": "r²SCAN+rVV10 in our DFT code relaxed it, after a search with a learned potential. It's the lowest structure found in which the adsorbate stays whole, and its reactions, which may lead lower, weren't searched for. In that functional it lies at -0.68 eV from the clean slab and the free adsorbate.", "series": ["Core levels after adsorption of the fluoromethanes on hydroxylated monoclinic HfO₂(-111), with 2.3 terminal OH and 2.3 bridging OH per nm², changing the number of F", "Core levels after adsorption of compounds of C on hydroxylated monoclinic HfO₂(-111), with 2.3 terminal OH and 2.3 bridging OH per nm², changing the ligands", "Core levels after adsorption of CHF3 on hydroxylated crystalline oxides, changing the oxide", "Core levels after adsorption of CHF3 on hydroxylated HfO₂, changing its form and face", "Core levels after adsorption of CHF3 on the metals, nitrides and oxides that meet in selective deposition, changing the surface", "Core levels after adsorption of CHF3 on monoclinic HfO₂(-111), changing how the surface is ended"], "slab": "The slab was cut from the bulk crystal, with 3 trilayers, of which the lowest is held. Water was split on it, at places that were sought with the learned potential PET-MAD and ranked in r²SCAN+rVV10. Its back has the same ending, which is held too. Here its cell has 13 H, 78 O, 36 Hf, C and 3 F in all, on 1.31 nm², which makes 0.76 of the added species per nm². A terminal OH can lean over to bridge two Hf at almost no change of energy, so an adsorbate can move it. On the like face of ZrO₂ every OH is bridging.", "definition": "A binding energy is the energy that takes one electron out of that atom's core shell, with the other electrons relaxed and the nuclei held, as in the main line of an X-ray photoelectron spectrum (XPS). It counts from the clean face's vacuum level, with the substrate's own lines held where they are on the clean face, as spectra are aligned in practice. A measured spectrum counts from the sample's Fermi level, and so lies several eV lower, so it's the distances between the lines here, the substrate's included, that compare with one. A shift is this line less the other, so that a positive one is a higher binding energy. Its initial-state part is the change in the depth of the shell's Kohn–Sham level without a hole, and its final-state part is the rest, which is negative where the hole is better screened. Satellites, multiplets and vibrations are left out.", "method": "Plane-wave PAW DFT in VASP 6.6.1, in r²SCAN, HSE06 and PBEsol, all on that one structure, with a cutoff of 450 eV, real-space projectors, Gaussian smearing of 0.05 eV, the Γ point, and the Coulomb kernel cut off across the vacuum. The PAW files are H, O, Hf_sv_GW, C and F. Each energy is the difference of two self-consistent total energies, with and without the hole (ΔSCF). The hole is spherical and has no spin, and the rest of the core is frozen. The runs have no spin. The electron leaves the slab. Our own classical correction turns the thin slab, with a hole in every cell, into a thick solid with one hole. It treats the hole as a charge in a layered dielectric (after Komsa and Pasquarello, Phys. Rev. Lett. 110, 095505, 2013), whose permittivity is the slab's own answer to a field in r²SCAN. With a hole the bands' fillings are held, with few or no empty bands, so VASP's warnings of too few bands and of their order are expected. The energy is minimised until a step gains under 3 meV, or for at most 16 steps (twice, if those still gain over 30), in PBEsol from the ground state's orbitals, and then in each other functional from the last one's. That aims at the state which grows out of the ground state, though where the hole pulls an empty level down, electrons can drift into it. Charges are Bader's, from critic2, and count the hole's own. They're only a rough guide to a shift, since a hole makes its atom's basin swell, and the border between two atoms of one element moves easily. So a species' gain of Bader electrons overstates what the hole draws from the slab, most of all where its atom is bonded to the surface. A bond here is a distance within about 0.4 Å of the sum of two covalent radii.", "scale": "The calculation gives only differences, so each functional is made to match one measured line of each element, which no shift depends on: F 1s at 694.31 eV in HF gas (as given by Beach, 1985); C 1s at 290.84 eV in CH4 gas (as given by Wang and Chong, 2025); Hf 4f7/2 at 14.2 eV from the Fermi level in hafnium (as given by the X-Ray Data Booklet), with HSE06 made to match r²SCAN on HfCl4 gas instead; O 1s at 539.9 eV in H2O gas (as given by Ozaki et al., 2016). ", "known_errors": "Our lab check was on OH, water and small molecules on oxides, half of them on TiO₂. r²SCAN missed 14 measured shifts between two lines of one element in one sample by 0.30 eV on average, or 11% of their mean size (HSE06 by 0.31 eV and PBEsol by 0.29 eV), and by 1.1 at most, and had the right sign in 14 of the 14 of 0.2 eV or more. It missed 4 distances between lines of unlike elements by 0.34 eV on average, or 0.16% (HSE06 by 0.26 eV and PBEsol by 0.53 eV), and by 0.5 at most. That met our own marks. It had no case like this one, with such a species on this sort of substrate, so these values' errors may be larger. A transition metal's own line in a compound is less sure: r²SCAN missed 6 measured shifts of Ti, Cr, Fe and Co between gases by 0.45 eV on average, or 18% (HSE06 by 0.30 eV). The scale of Hf is set in a metallic crystal, and carries over to other materials less well. On such scales r²SCAN's binding energies of gases were off from measurements by -0.1 to +0.1 eV for Sn, -1.2 to -0.3 eV for Ti, -1.1 to -0.3 eV for Cr, +0.3 to +0.4 eV for Fe and +0.2 to +0.9 eV for Co (at most 0.3%), and no other element was tested. A distance between such a line and another element's has that error too, and shifts between like compounds should be surer. On the molecules by which we chose the PAW files, r²SCAN's shifts differed on average from those of all-electron PySCF, whose whole core relaxes, by 0.03 eV for F (3%; 8 molecules; 0.01 eV in the final-state part alone), 0.05 eV for C (1%; 10 molecules; 0.03 eV in the final-state part alone), 0.04 eV for Hf (2%; 3 molecules; 0.25 eV in the final-state part alone) and 0.03 eV for O (2%; 8 molecules; 0.05 eV in the final-state part alone). In tests on a few insulators and semiconductors, a line moved by 0.03 eV on average and 0.16 at most with the holes twice as far apart, at the same coverage (21 holes, in PBEsol); by 0.03 eV on average and 0.10 at most with a thicker slab (9 holes, in PBEsol); by 0.01 eV on average and 0.08 at most with a finer k-mesh (15 holes, in PBEsol); by 0.03 eV on average and 0.13 at most with a cutoff of 600 eV and exact projectors (9 holes, in r²SCAN). Between our thin slabs of one compound, the distance of the substrate's own lines from each other varies by up to about 0.4 eV (0.7 in SrTiO₃). No shift of a surface species from a free molecule was checked against measurements, and such a one also has the error of the face's vacuum level. The lines are for this coverage, and include the field of the species in the other cells. In three PBEsol tests outside metals, a quarter of the coverage moved a line by 0.14 to 0.37 eV, or 14 to 27% of the species' change to the vacuum level. A line also depends on its structure: bonds 0.02 Å shorter moved one molecule's Hf 4f by 0.22 eV.", "substrate": {"about": "Its own lines are of a hole on one atom near the clean slab's middle, which is only 5 Å under its outermost atoms, moved by their initial-state shifts to the mean of that element's atoms there.", "binding_energy_eV": {"Hf 4f7/2": {"r²SCAN": 21.33, "HSE06": 21.31, "PBEsol": 20.97}, "O 1s": {"r²SCAN": 535.2, "HSE06": 535.2, "PBEsol": 535.35}}, "standard_deviation_of_those_atoms'_levels_in_r²SCAN_eV": {"Hf": 0.05, "O": 0.21}, "electronic_permittivity_in_the_slab's_middle_in_r²SCAN": 4.5, "change_of_the_vacuum_level_from_the_clean_face's_in_r²SCAN_eV": 0.06}, "lines": [{"line": "F 1s", "atom": "F1", "which_is": "F in CHF3, bonded to C, and to Hf of the surface", "atoms_like_it_with_itself": 1, "bond_lengths_ang": {"C": [1.39], "surface Hf": [2.45]}, "height_over_the_clean_face's_outermost_heavy_atom_ang": 0.6, "binding_energy_eV": {"r²SCAN": 693.37, "HSE06": 693.37, "PBEsol": 693.26}, "shifts": [{"from": "free CHF3's F bonded to C", "eV": {"r²SCAN": -1.19, "HSE06": -1.2, "PBEsol": -1.29}, "initial-state_part_in_r²SCAN_eV": 0.69, "final-state_part_in_r²SCAN_eV": -1.88}], "in_r²SCAN": {"bader_charge_without_and_with_the_hole_e": [-0.68, 0.04], "species'_gain_of_bader_electrons_with_the_hole": 0.1, "correction_for_the_hole's_images_already_included_eV": 2.65}}, {"line": "C 1s", "atom": "C2", "which_is": "C in CHF3, bonded to H and 3 F", "atoms_like_it_with_itself": 1, "bond_lengths_ang": {"H": [1.09], "F": [1.32, 1.34, 1.39]}, "height_over_the_clean_face's_outermost_heavy_atom_ang": 1.3, "doubt": "Its energy was slow to settle, probably as electrons drifted into a level that the hole pulls down. So every functional's value may include some or all of that transfer, and a measured line may be split, or lie higher. ", "binding_energy_eV": {"r²SCAN": 297.68, "HSE06": 297.9, "PBEsol": 297.37}, "shifts": [{"from": "free CHF3's C bonded to H and 3 F", "eV": {"r²SCAN": -1.4, "HSE06": -1.35, "PBEsol": -1.49}, "initial-state_part_in_r²SCAN_eV": 0.12, "final-state_part_in_r²SCAN_eV": -1.52}], "in_r²SCAN": {"bader_charge_without_and_with_the_hole_e": [1.77, 0.87], "species'_gain_of_bader_electrons_with_the_hole": 0.13, "correction_for_the_hole's_images_already_included_eV": 2.74}}, {"line": "F 1s", "atom": "F3", "which_is": "F in CHF3, bonded to C", "atoms_like_it_with_itself": 2, "bond_lengths_ang": {"C": [1.32]}, "height_over_the_clean_face's_outermost_heavy_atom_ang": 2.3, "binding_energy_eV": {"r²SCAN": 693.72, "HSE06": 693.73, "PBEsol": 693.65}, "shifts": [{"from": "free CHF3's F bonded to C", "eV": {"r²SCAN": -0.84, "HSE06": -0.83, "PBEsol": -0.9}, "initial-state_part_in_r²SCAN_eV": 0.33, "final-state_part_in_r²SCAN_eV": -1.17}], "in_r²SCAN": {"bader_charge_without_and_with_the_hole_e": [-0.67, 0.08], "species'_gain_of_bader_electrons_with_the_hole": 0.08, "range_of_the_like_atoms'_initial-state_shifts_from_this_one_eV": [0.0, 0.06], "correction_for_the_hole's_images_already_included_eV": 2.86}}, {"line": "Hf 4f7/2", "atom": "Hf4", "which_is": "surface Hf bonded to 6 O, and to F of the species", "atoms_like_it_with_itself": 1, "bond_lengths_ang": {"O": [2.0, 2.12, 2.12, 2.12, 2.17, 2.23], "species F": [2.45]}, "height_over_the_clean_face's_outermost_heavy_atom_ang": -1.9, "binding_energy_eV": {"r²SCAN": 21.57, "HSE06": 21.57, "PBEsol": 21.21}, "shifts": [{"from": "the substrate's own line", "eV": {"r²SCAN": 0.24, "HSE06": 0.27, "PBEsol": 0.24}, "initial-state_part_in_r²SCAN_eV": 0.15, "final-state_part_in_r²SCAN_eV": 0.09}], "in_r²SCAN": {"bader_charge_without_and_with_the_hole_e": [2.65, 2.79], "correction_for_the_hole's_images_already_included_eV": 2.25}}], "agreement_of_the_functionals": {"shifts_whose_sign_they_agree_on": 4, "shifts_whose_sign_they_disagree_on": 0, "their_mean_span": "0.08 eV, or 9% of the shifts' mean size"}, "clean_face's_top_atoms'_binding_energies_in_r²SCAN_eV": ["Hf bonded to 7 O, 1.9 Å deep: 21.28", "Hf bonded to 7 O, 2.2 Å deep: 21.59", "Hf bonded to 6 O, 1.9 Å deep: 21.52"], "structure": {"about": "In Å, with z along the outward normal. The atoms with lines are numbered, and the rest of the species and the slab's nearest atoms follow.", "cell_ang": [[11.87, 0.0, 0.0], [-4.945, 11.033, 0.0], [0.0, 0.0, 23.0]], "atoms": ["F1 0.00 0.00 0.00", "C2 0.67 0.98 0.71", "F3 1.31 0.37 1.69", "Hf4 -0.27 0.05 -2.43", "H 1.33 1.53 0.04", "F -0.27 1.78 1.23", "O -0.20 -0.15 -4.42", "O 0.84 -1.76 -2.53", "O 1.76 0.63 -2.27", "O -1.51 -1.53 -1.73", "O -0.69 2.11 -1.89", "O 1.93 3.23 -1.18", "O -2.33 0.50 -3.18", "H -2.28 1.83 0.03", "H 2.44 3.99 -0.79", "O 2.56 -1.78 -0.55", "O -3.05 1.86 -0.55", "Hf 2.99 2.20 -2.79", "Hf 2.83 -1.23 -2.48", "Hf -1.99 0.64 -5.29", "Hf -3.29 -1.48 -2.78", "Hf -0.41 -3.37 -2.25", "H 3.35 -1.83 0.00", "Hf -2.77 2.45 -2.47", "Hf 0.25 4.00 -2.26"]}, "run_times": ["the ground state of a slab in VASP, in PBEsol and then r²SCAN and then HSE06, with its answer to a field (131 atoms): 2,350 s on 16 vCPUs (AMD EPYC).", "a core hole of a slab in VASP, in PBEsol and then r²SCAN and then HSE06, 4 runs (131 atoms): 1,861 to 2,619 s each on 16 vCPUs (AMD EPYC)."]}